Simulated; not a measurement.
{"formula": "Mn2GaCr3S8", "space_group": "R-3m", "property": "infrared spectrum", "method": {"name": "r²SCAN, from the harmonic vibrations at Γ and the Born charges, with those charges from Berry phases, and with the electronic permittivity in PBEsol+U (U = 2.8 eV on Cr and 3.9 eV on Mn)", "program": "dft", "known_error": "In our tests of r²SCAN on 200 measured infrared and Raman lines of 41 crystals, half of the frequencies were within 1.6% and nine in ten within 7%, soft ones worst, but no intensity was compared with a measurement; none of those tests was on a magnet."}, "notes": ["By symmetry, the optical modes are 4A1g + 5Eg, seen in Raman spectra alone; 6A2u + 8Eu, seen in infrared spectra alone; and 2A1u + A2g, seen in neither.", "Only a few kinds of bond are examined in naming a mode's motion, so it may also stretch others.", "The lines are at their harmonic, transverse frequencies. Stability away from Γ wasn't calculated. Intensities are areas, averaged over directions and for a mole of the formula as it's written. A relative one has the largest as 100, and is null where symmetry forbids the line. Brackets give the direction of the field that is absorbed. Only the main shares of the kinetic energy are given.", "The remaining notes are on the crystal's structure and ground state.", "r²SCAN can choose the wrong magnetic order, or give one to a crystal that really has none."], "caution": "Some of these results are doubtful; see the notes after them.", "structure": {"cell": {"a": 7.166, "c": 17.578}, "sites": [["Mn", "6c", 0, 0, 0.3752], ["Ga", "3a", 0, 0, 0], ["Cr", "9d", 0.5, 0, 0.5], ["S", "6c", 0, 0, 0.2384], ["S", "18h", 0.1532, 0.8468, 0.088]], "relaxed_in": "r²SCAN", "starting_structure": "a calculated one from the Materials Project"}, "values": {"infrared_active_lines": 14, "strongest_line_cm-1": 313, "its_intensity_km_per_mol": 1173, "total_intensity_km_per_mol": 4169, "highest_polar_longitudinal_frequency_cm-1": 381, "lines": [{"frequency_cm-1": 105, "symmetry": "Eu (⊥ c)", "relative_intensity": 8, "raman_active": false, "kinetic_energy": "Ga 55%, S 23%, Cr 22%"}, {"frequency_cm-1": 115, "symmetry": "A2u (∥ c)", "relative_intensity": 0, "raman_active": false, "kinetic_energy": "Mn 39%, Ga 39%, S 17%"}, {"frequency_cm-1": 132, "symmetry": "A1u", "relative_intensity": null, "raman_active": false, "kinetic_energy": "Cr 55%, S 45%"}, {"frequency_cm-1": 135, "symmetry": "Eu (⊥ c)", "relative_intensity": 3, "raman_active": false, "kinetic_energy": "Mn 43%, S 30%, Cr 27%"}, {"frequency_cm-1": 139, "symmetry": "Eg", "relative_intensity": null, "raman_active": true, "kinetic_energy": "Mn 76%, S 24%"}, {"frequency_cm-1": 139, "symmetry": "A1g", "relative_intensity": null, "raman_active": true, "kinetic_energy": "Mn 81%, S 19%"}, {"frequency_cm-1": 177, "symmetry": "Eu (⊥ c)", "relative_intensity": 4, "raman_active": false, "kinetic_energy": "Cr 49%, S 31%, Ga 17%"}, {"frequency_cm-1": 209, "symmetry": "Eg", "relative_intensity": null, "raman_active": true, "kinetic_energy": "S 96%"}, {"frequency_cm-1": 231, "symmetry": "A2u (∥ c)", "relative_intensity": 59, "raman_active": false, "kinetic_energy": "Ga 44%, Mn 24%, S 23%"}, {"frequency_cm-1": 236, "symmetry": "A2g", "relative_intensity": null, "raman_active": false, "kinetic_energy": "S 100%", "motion": "stretches Cr–S"}, {"frequency_cm-1": 243, "symmetry": "Eg", "relative_intensity": null, "raman_active": true, "kinetic_energy": "S 100%", "motion": "stretches Cr–S"}, {"frequency_cm-1": 252, "symmetry": "Eu (⊥ c)", "relative_intensity": 0, "raman_active": false, "kinetic_energy": "S 38%, Cr 33%, Mn 16%"}, {"frequency_cm-1": 267, "symmetry": "A2u (∥ c)", "relative_intensity": 1, "raman_active": false, "kinetic_energy": "Cr 45%, S 38%"}, {"frequency_cm-1": 280, "symmetry": "A1g", "relative_intensity": null, "raman_active": true, "kinetic_energy": "S 95%"}, {"frequency_cm-1": 281, "symmetry": "Eu (⊥ c)", "relative_intensity": 11, "raman_active": false, "kinetic_energy": "S 49%, Cr 39%"}, {"frequency_cm-1": 281, "symmetry": "Eg", "relative_intensity": null, "raman_active": true, "kinetic_energy": "S 93%", "motion": "stretches Cr–S"}, {"frequency_cm-1": 293, "symmetry": "Eu (⊥ c)", "relative_intensity": 42, "raman_active": false, "kinetic_energy": "S 67%, Cr 31%", "motion": "stretches Cr–S"}, {"frequency_cm-1": 302, "symmetry": "A1u", "relative_intensity": null, "raman_active": false, "kinetic_energy": "S 55%, Cr 45%", "motion": "stretches Cr–S"}, {"frequency_cm-1": 312, "symmetry": "A2u (∥ c)", "relative_intensity": 16, "raman_active": false, "kinetic_energy": "Cr 73%, S 27%", "motion": "stretches Cr–S"}, {"frequency_cm-1": 313, "symmetry": "Eu (⊥ c)", "relative_intensity": 100, "raman_active": false, "kinetic_energy": "S 55%, Cr 45%", "motion": "stretches Cr–S"}, {"frequency_cm-1": 338, "symmetry": "Eg", "relative_intensity": null, "raman_active": true, "kinetic_energy": "S 86%", "motion": "stretches Mn–S"}, {"frequency_cm-1": 343, "symmetry": "A1g", "relative_intensity": null, "raman_active": true, "kinetic_energy": "S 87%", "motion": "stretches Mn–S"}, {"frequency_cm-1": 355, "symmetry": "Eu (⊥ c)", "relative_intensity": 68, "raman_active": false, "kinetic_energy": "S 66%, Cr 27%", "motion": "stretches Cr–S and Mn–S"}, {"frequency_cm-1": 356, "symmetry": "A2u (∥ c)", "relative_intensity": 23, "raman_active": false, "kinetic_energy": "S 69%, Cr 29%", "motion": "stretches Cr–S"}, {"frequency_cm-1": 365, "symmetry": "A2u (∥ c)", "relative_intensity": 18, "raman_active": false, "kinetic_energy": "S 83%", "motion": "stretches Cr–S and Mn–S"}, {"frequency_cm-1": 372, "symmetry": "A1g", "relative_intensity": null, "raman_active": true, "kinetic_energy": "S 100%", "motion": "stretches Mn–S"}]}, "ground_state": {"method": "r²SCAN", "program": "dft", "energy_above_hull_meV_per_atom": 22, "magnetic_order": "antiferromagnetic"}, "notes_on_the_results": {"notes": ["HSE06 gave no electronic permittivity. The response to a field didn't converge with the k-points of our usual mesh, and no finer one was run. So PBEsol stood in for HSE06, with a U of 2.8 eV on Cr and 3.9 eV on Mn. In our tests PBEsol+U's value was 8 to 34% above HSE06's in seven magnets, and 81% in one with a narrow gap, so it doesn't compare well with another crystal's in HSE06.", "The Born charges, as means over directions and each element's atoms, are 2.07 for Mn, 3.41 for Ga, 2.17 for Cr and −1.76 for S. A line's dipole needn't follow from the mean Born charges, since their principal values run from 2.70 to 4.82 for Ga and from 1.48 to 3.28 for Cr.", "The remaining notes are on the crystal's structure and ground state.", "Without a U, the gap in r²SCAN of a compound with moments on an open d shell can be several times too narrow."]}, "run_times": {"this_property": ["r²SCAN finite-difference Γ-point phonons with their ground state (28 atoms, 49 k-points, spin-polarised): 5.5 min on 16 vCPUs (AMD EPYC).", "r²SCAN single point with Berry-phase polarisation, 12 runs (28 atoms, 6×6×6 k-mesh, spin-polarised): 26 s to 3.5 min each on 16 vCPUs (AMD EPYC), summing to 26 min.", "HSE06 single point (28 atoms, 25 k-points, spin-polarised): 64 s on 16 vCPUs (AMD EPYC).", "HSE06 DFPT permittivity and Born charges with their ground state (28 atoms, 25 k-points, spin-polarised): 49 min on 32 vCPUs (AMD EPYC).", "PBEsol+U single point (28 atoms, 25 k-points, spin-polarised): 11 s on 4 vCPUs (AMD EPYC).", "PBEsol+U single point (28 atoms, 108 k-points, spin-polarised): 17 s on 16 vCPUs (AMD EPYC).", "PBEsol+U single point with band energies, 2 runs (28 atoms, 108 k-points, spin-polarised): 18 s (bands at 3 k-points) and 25 s (bands at 26 k-points) on 16 vCPUs (AMD EPYC).", "PBEsol+U DFPT permittivity and Born charges with their ground state (28 atoms, 49 k-points, further k-points of its own for the field's response, spin-polarised): 2.5 min on 16 vCPUs (AMD EPYC).", "Together these used 36 vCPU-hours."]}}